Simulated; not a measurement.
{"formula": "Pb2SnSe3", "space_group": "Immm", "property": "spin–orbit splittings at the band edges", "method": {"name": "r²SCAN with spin–orbit coupling", "program": "dft", "known_error": "In our tests on 11 semiconductors with no atom heavier than tellurium, r²SCAN's split-off energies were typically 5% under the measured ones (in Carrier and Wei, arXiv:cond-mat/0403409), while its gaps are usually too narrow, and its spin splittings have had only one test against measurement (Sakano et al., arXiv:1205.3005)."}, "notes": ["The bands, and so the gap, were made self-consistent with spin–orbit coupling, with no atom moved.", "The crystal has an inversion, which with time reversal keeps every level twofold, so no band's spins are split.", "The ground state's gap with the coupling is from another run, whose band edges were sought in another way.", "Coordinates of k are in the reciprocal axes of the conventional cell.", "The remaining notes are on the crystal's structure and ground state.", "The ground state's two gaps alone don't show whether spin–orbit coupling has inverted the bands.", "Without spin–orbit coupling, the gap in r²SCAN+rVV10 of a compound of Pb, Bi or Po can be far wider than the real one, as it is in PbTe and Bi₂Te₃."], "caution": "Some of these results are doubtful; see the notes after them.", "values": {"r²SCAN_gap_without_the_coupling_eV": 0.12, "r²SCAN_gap_with_the_coupling_eV": 0.18, "valence_top_at": "zone-boundary point k = (0, 0.5, 0.5)", "conduction_bottom_at": "zone-boundary point k = (0, 0.5, 0.5)", "valence_spin_splitting_meV": 0, "valence_spin_splitting_coefficient_α_eV_Å": 0, "conduction_spin_splitting_meV": 0, "conduction_spin_splitting_coefficient_α_eV_Å": 0}, "measured": ["Measured on SnPb2Se3 (alloy, Fm-3m): band gap 0.1 eV (film, doped, 2 K, infrared Landau-level magneto-spectroscopy)."], "structure": {"cell": {"a": 4.306, "b": 6.093, "c": 12.928}, "sites": [["Pb", "4i", 0, 0, 0.3323], ["Sn", "2a", 0, 0, 0], ["Se", "2d", 0.5, 0, 0.5], ["Se", "4j", 0.5, 0, 0.1617]], "relaxed_in": "r²SCAN+rVV10", "starting_structure": "a calculated one from the Alexandria database"}, "ground_state": {"method": "r²SCAN+rVV10", "program": "dft", "energy_above_hull_meV_per_atom": 19, "magnetic_order": "none"}, "notes_on_the_results": {"notes": ["In so narrow a gap the coupling may have inverted the bands, which this calculation doesn't check.", "Without the coupling, neither edge is a threefold level that lies clear of the other bands, so no split-off energy is given."]}, "run_times": {"this_property": ["r²SCAN single point, 2 runs (6 atoms): 9 s (72 k-points) and 19 s (240 k-points) on 4 vCPUs (Intel Xeon).", "r²SCAN single point with band energies, 2 runs (6 atoms, 135 k-points): 17 s (bands at 30 k-points) and 39 s (bands at 138 k-points) on 4 vCPUs (Intel Xeon).", "r²SCAN+SOC single point with band energies (6 atoms, 120 k-points, with a search for the band edges over many further k-points): 8 s on 16 vCPUs (AMD EPYC).", "Together these used 7.7 vCPU-minutes."]}}